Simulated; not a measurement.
{"formula": "Pd6Sn2Se", "space_group": "P-62m", "property": "Bader charges", "method": {"name": "r²SCAN, with Bader's analysis of the density", "program": "our DFT code", "known_error": "In our tests on over 100 crystals, our DFT code's and VASP's mean charges of an element differed by 0.01 e in the median, and by about 0.3 e at most, in perchlorates, where our DFT code's match a calculation with all the electrons."}, "notes": ["Sites are numbered by element in the order of the structure's list, and are given only where an element's atoms differ by 0.05 e or more.", "A Bader charge is not an oxidation state: in a salt it's usually smaller, and in an alloy it also counts how the atoms share the space.", "Our own script averages the atoms' charges, and gives any maximum of the density on a bond between two like atoms of a non-metal or metalloid to those atoms.", "Electrons between the atoms, as in an electride, count as an atom's unless the density has a maximum there.", "The values leave out spin–orbit coupling."], "values": {"mean_charges_e": {"Pd": -0.21, "Sn": 0.73, "Se": -0.21}, "charges_of_unlike_sites_e": {"Pd1": -0.16, "Pd2": -0.25}, "mean_basin_volumes_Å3": {"Pd": 16.9, "Sn": 16.2, "Se": 16.4}}, "structure": {"cell": {"a": 7.318, "c": 3.241}, "sites": [["Pd", "3f", 0.2822, 0, 0], ["Pd", "3g", 0.6206, 0, 0.5], ["Sn", "2c", "1/3", "2/3", 0], ["Se", "1b", 0, 0, 0.5]], "relaxed_in": "r²SCAN", "starting_structure": "a calculated one from the Alexandria database"}, "ground_state": {"method": "r²SCAN", "program": "our DFT code", "energy_above_hull_meV_per_atom": 71, "magnetic_order": "none"}, "run_times": {"this_property": ["Our DFT code, r²SCAN single point with Bader charges (9 atoms, 735 k-points): 58 s on 4 vCPUs (Intel Xeon)."]}}